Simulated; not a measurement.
{"formula": "NaErP2S6", "space_group": "P-1", "property": "elastic stiffness", "method": {"name": "r²SCAN, from the stresses under strains of about 1% with the atoms relaxed, at 0 K", "program": "our DFT code", "known_error": "In our tests of r²SCAN on semiconductors and insulators without moments, the bulk modulus was typically 6% from the measured one (167 crystals), and the shear modulus 4%, mostly too high (57)."}, "notes": ["The constants are the independent ones, in Voigt's notation, with x along a and y in the plane of a and b.", "The first three moduli are a polycrystal's, as Hill's means of Reuss's and Voigt's bounds, and they give the sound speeds and the Debye temperature. The hydrostatic bulk modulus is a single crystal's, in the limit of zero pressure. The minimum conductivity is Cahill's estimate of what vibrations alone would carry in the same solid fully disordered, at high temperature, and isn't the crystal's.", "An elastically stable crystal can still have unstable vibrations.", "With 4f held in the core, any softening from those electrons' order or their response to a strain is left out. In our tests on 19 such crystals of trivalent lanthanides, eight of them elements, the bulk modulus was typically 4% from the measured one.", "The remaining notes are on the crystal's structure and ground state.", "Er is calculated as trivalent, with its 4f electrons held in the core, so their moment and levels are left out. Its PAW file is pslibrary's, regenerated with an added f projector that was set by agreement with VASP.", "The gap in r²SCAN is usually too narrow, but the 4f levels that are left out, above all Pr's and Tb's, can really lie inside a wide gap, and make the real one narrower still."], "values": {"bulk_modulus_GPa": 30.2, "shear_modulus_GPa": 17.1, "young_modulus_GPa": 43.0, "poisson_ratio": 0.26, "elastically_stable": true, "elastic_constants_GPa": {"C11": 52.6, "C12": 14.7, "C13": 17.7, "C22": 55.4, "C23": 25.3, "C33": 57.4, "C44": 24.0, "C55": 15.1, "C66": 14.4, "C14": -3.8, "C15": 3.2, "C16": -1.8, "C24": -5.2, "C25": 1.2, "C26": -2.9, "C34": -9.4, "C35": 1.2, "C36": 2.4, "C45": -0.4, "C46": 0.1, "C56": -3.1}, "density_g_per_cm3": 3.3, "hydrostatic_bulk_modulus_GPa": 29.2, "bulk_modulus_bounds_GPa": [29.2, 31.2], "shear_modulus_bounds_GPa": [16.2, 17.9], "universal_anisotropy_index": 0.58, "bulk_over_shear_modulus": 1.77, "young_moduli_along_x_y_z_GPa": [45.4, 42.3, 40.5], "linear_compressibilities_along_x_y_z_per_TPa": [13.5, 10.9, 9.82], "longitudinal_sound_speed_km_per_s": 4.01, "transverse_sound_speed_km_per_s": 2.27, "mean_sound_speed_km_per_s": 2.53, "debye_temperature_K": 267, "minimum_lattice_thermal_conductivity_W_per_m_K": 0.6}, "structure": {"cell": {"a": 6.901, "b": 7.11, "c": 9.154, "alpha": 86.94, "beta": 88.1, "gamma": 87.94}, "sites": [["Na", "2i", 0.032, 0.1039, 0.2235], ["Er", "2i", 0.4754, 0.6189, 0.2469], ["P", "2i", 0.1498, 0.5386, 0.5268], ["P", "2i", 0.4339, 0.8922, 0.9351], ["S", "2i", 0.1532, 0.5325, 0.7479], ["S", "2i", 0.1987, 0.7903, 0.4256], ["S", "2i", 0.2054, 0.7984, 0.0596], ["S", "2i", 0.3337, 0.3362, 0.4474], ["S", "2i", 0.3573, 0.3188, 0.0614], ["S", "2i", 0.3715, 0.0219, 0.7412]], "relaxed_in": "r²SCAN", "starting_structure": "a calculated one from the Materials Project"}, "ground_state": {"method": "r²SCAN", "program": "our DFT code", "energy_above_hull_meV_per_atom": 0, "magnetic_order_without_4f_moments": "none"}, "run_times": {"this_property": ["Our DFT code, r²SCAN relaxation in a fixed cell for the elastic constants, 6 runs (20 atoms, 48 k-points): from 26 s to 32 s (both of those: 6 steps) on 16 vCPUs, summing to 2.9 min.", "Our DFT code, r²SCAN relaxation in a fixed cell for the elastic constants, 6 runs (20 atoms, 48 k-points): from 60 s to 2.5 min (both of those: 6 steps) on 4 vCPUs (Intel Xeon), summing to 9.3 min.", "Our DFT code, r²SCAN relaxation in a fixed cell for the elastic constants (20 atoms, 48 k-points, 4 steps): 4 s on one H100 GPU.", "Together these used 84 vCPU-minutes and 4 s of an H100."]}}